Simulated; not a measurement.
{"material": "amorphous Si₈₃Zr₁₂La₅ oxide", "family": "silicate glasses and oxynitrides", "design": {"base": "Si", "second": "La", "second_percent": 5, "third": "Zr", "third_percent": 12, "fourth": null, "fourth_percent": 0, "nitrogen": 0}, "nominal_atomic_percent": {"La": 1.68, "O": 66.39, "Si": 27.9, "Zr": 4.03}, "method": "One cell of this glass, which learned potentials quenched from the melt and DFT then relaxed. One cell's values scatter about the glass's. Springs kept the hot anions from pairing. So fast a quench leaves more disorder than a real glass has, and the composition may really crystallise or unmix. VASP then calculated the cells in r²SCAN+rVV10 at one k-point, without spin. A cell counts as relaxed if no force is over 0.15 eV/Å. A learned potential proposes how the ions follow a strain or a field, and directions in which it slides are pinned. That can leave one cell's modulus a fifth too high. The moduli are Voigt's averages, an upper bound. Neighbours are counted within 1.32 times the cation's usual distance to its three nearest anions, and their means are over the cations. The mean bond length averages each kind of bond's median. The formation energy is from the elements' crystals and molecules, whose runs had their own cutoff and k-meshes, with no correction. The electrons' responses are plain r²SCAN's. The spectrum is of independent electrons on a finer mesh, with the empty bands raised by HSE06's shift. Tauc's line is fitted where α is 30,000 to 200,000 per cm, and no gap is given where it ends well below the cells' lowest transitions. The index is at 633 nm, from ε∞ in a finite field, with that spectrum's dispersion.", "check_against_measurements": {"summary": "Against measurements on dense films and bulk glasses of oxides and oxynitrides, this method's mean error, and its root-mean-square error in a change, were: density 1% low and 5% (45 cases); Young's modulus 18% low and 21% (29 cases); index 1% high and 3% (34 cases); dielectric constant κ 3% low and 37% (76 cases); Tauc gap 13% low and 23% (31 cases, and 1 with no value). Over amorphous materials of all sorts, they were 1% high and 2% for 50 bond lengths, and 1% high and 13% for 53 coordination numbers. No formation energy or thermal conductivity was compared.", "properties": {"density": {"bar": "met", "least_change_taken_as_resolved": "12%"}, "Young's modulus": {"bar": "missed, with an error in a change of 21% (23% among films), against a bar of 11% and 64% for predicting no change", "least_change_taken_as_resolved": "26%"}, "refractive index": {"bar": "missed, with an error in a change of 4.1% among films, against a bar of 3.5% and 19% for predicting no change", "least_change_taken_as_resolved": "7%"}, "dielectric constant κ": {"bar": "missed, with an error in a change of 37% (45% among films), against a bar of 15% and 90% for predicting no change", "least_change_taken_as_resolved": "45%"}, "Tauc gap": {"bar": "missed, with an error in a change of 23%, against a bar of 9% and 39% for predicting no change", "least_change_taken_as_resolved": "26%"}, "mean bond length": {"bar": "missed, with an error in a change of 2.7% among films, against a bar of 2% and 22% for predicting no change", "least_change_taken_as_resolved": "4%"}, "mean coordination number": {"bar": "missed, with an error in a change of 13% (15% among films), against a bar of 10% and 69% for predicting no change", "least_change_taken_as_resolved": "17%"}}}, "atoms_in_the_cell": {"La": 2, "O": 67, "Si": 28, "Zr": 4}, "density_g_per_cm3": 2.797, "youngs_modulus_gpa": 79.809, "mean_coordination": 4.353, "mean_bond_length_angstrom": 1.763, "formation_energy_ev_per_atom": -3.09, "bulk_modulus_gpa": 54.13, "shear_modulus_gpa": 31.815, "failures": [], "structure_from_the_learned_potential": {"cubic_cell_side_angstrom": 11.39, "positions_angstrom": {"La": [[10.879, 7.278, 3.102], [7.71, 5.897, 0.221]], "O": [[5.122, 0.161, 4.76], [4.331, 1.014, 10.334], [0.252, 7.974, 1.185], [0.052, 10.383, 5.604], [5.002, 8.336, 2.427], [2.727, 9.124, 1.197], [3.471, 0.965, 2.998], [0.919, 8.774, 3.845], [8.647, 6.861, 5.422], [6.264, 6.733, 4.099], [4.303, 3.06, 1.54], [7.698, 8.004, 10.116], [2.052, 1.258, 0.47], [4.91, 4.625, 7.911], [10.068, 0.966, 4.767], [0.445, 1.191, 6.924], [0.744, 10.711, 8.693], [0.286, 5.221, 1.816], [8.805, 1.19, 2.407], [5.123, 7.347, 8.349], [7.749, 10.974, 4.148], [11.068, 6.731, 6.084], [5.406, 5.586, 10.308], [2.657, 10.508, 4.923], [8.532, 1.868, 11.21], [5.154, 1.902, 8.05], [3.84, 7.543, 4.642], [3.837, 4.885, 4.527], [4.834, 10.664, 1.257], [2.279, 6.093, 6.265], [7.788, 2.097, 4.741], [7.741, 3.556, 1.737], [5.982, 9.146, 4.855], [1.629, 8.573, 6.418], [9.495, 11.26, 7.072], [7.794, 9.603, 8.32], [4.967, 8.537, 11.16], [1.959, 3.596, 2.938], [7.897, 0.752, 8.902], [9.397, 4.946, 7.25], [2.951, 0.532, 8.001], [7.307, 3.393, 7.682], [3.129, 1.78, 5.285], [0.285, 3.216, 0.062], [9.281, 7.472, 7.929], [9.486, 2.863, 8.962], [5.77, 4.884, 1.269], [10.255, 0.447, 10.052], [0.603, 10.168, 11.249], [6.878, 11.139, 6.551], [5.125, 10.57, 8.717], [1.874, 8.022, 10.446], [3.128, 5.926, 9.464], [9.762, 5.16, 0.174], [6.32, 1.76, 1.256], [8.56, 6.529, 2.806], [7.67, 4.662, 4.629], [2.819, 3.452, 10.688], [10.096, 9.242, 9.666], [2.856, 5.71, 1.435], [1.18, 1.885, 9.365], [0.82, 5.594, 10.611], [8.008, 5.086, 9.53], [1.697, 6.125, 3.741], [5.789, 3.201, 3.45], [5.631, 3.226, 5.84], [0.895, 6.861, 8.343]], "Si": [[6.009, 3.366, 1.821], [9.085, 1.508, 9.749], [11.126, 10.481, 9.935], [2.98, 6.184, 4.811], [7.787, 6.217, 4.168], [7.972, 2.003, 1.287], [1.122, 7.097, 6.783], [10.733, 0.313, 6.107], [6.426, 10.682, 5.06], [4.353, 9.15, 1.167], [3.53, 0.398, 4.531], [1.354, 9.557, 5.139], [4.688, 5.889, 8.895], [8.565, 4.126, 8.421], [8.814, 8.509, 9.051], [8.64, 0.944, 4.007], [1.344, 8.809, 0.392], [6.797, 3.341, 4.737], [8.014, 11.106, 7.672], [1.66, 6.613, 9.727], [4.391, 0.656, 8.777], [1.768, 5.1, 2.458], [5.72, 3.28, 7.461], [5.258, 7.977, 3.983], [9.564, 6.457, 6.707], [1.574, 2.415, 10.849], [11.269, 4.775, 0.254], [1.365, 0.761, 8.224]], "Zr": [[3.616, 3.027, 3.823], [3.985, 1.025, 0.903], [3.989, 4.757, 0.16], [5.821, 8.859, 9.425]]}}, "structure_relaxed_by_dft": {"cubic_cell_side_angstrom": 11.409, "positions_angstrom": {"La": [[10.885, 7.299, 3.092], [7.717, 5.9, 0.205]], "O": [[5.137, 0.176, 4.756], [4.326, 1.037, 10.349], [0.256, 7.983, 1.171], [0.078, 10.417, 5.635], [4.996, 8.371, 2.445], [2.735, 9.14, 1.188], [3.483, 0.966, 2.999], [0.914, 8.779, 3.873], [8.64, 6.861, 5.449], [6.27, 6.755, 4.108], [4.316, 3.073, 1.543], [7.717, 8.017, 10.137], [2.045, 1.255, 0.477], [4.914, 4.622, 7.924], [10.077, 0.97, 4.787], [0.439, 1.211, 6.947], [0.747, 10.736, 8.697], [0.299, 5.228, 1.814], [8.805, 1.194, 2.417], [5.145, 7.35, 8.366], [7.765, 10.988, 4.166], [11.081, 6.752, 6.103], [5.418, 5.57, 10.321], [2.673, 10.517, 4.924], [8.547, 1.861, 11.226], [5.175, 1.899, 8.065], [3.841, 7.556, 4.659], [3.853, 4.898, 4.528], [4.84, 10.692, 1.236], [2.276, 6.103, 6.272], [7.789, 2.094, 4.754], [7.758, 3.562, 1.735], [5.976, 9.171, 4.869], [1.634, 8.588, 6.438], [9.511, 11.275, 7.085], [7.814, 9.619, 8.336], [4.983, 8.539, 11.185], [1.993, 3.611, 2.931], [7.909, 0.751, 8.918], [9.423, 4.951, 7.26], [2.958, 0.54, 8.016], [7.32, 3.402, 7.679], [3.132, 1.778, 5.289], [0.27, 3.222, 0.062], [9.288, 7.485, 7.94], [9.5, 2.861, 8.969], [5.782, 4.899, 1.281], [10.273, 0.443, 10.06], [0.615, 10.183, 11.255], [6.883, 11.157, 6.568], [5.133, 10.589, 8.748], [1.886, 8.03, 10.46], [3.137, 5.936, 9.475], [9.78, 5.179, 0.179], [6.329, 1.771, 1.249], [8.574, 6.54, 2.823], [7.668, 4.667, 4.626], [2.809, 3.468, 10.731], [10.124, 9.254, 9.675], [2.869, 5.736, 1.435], [1.185, 1.886, 9.392], [0.824, 5.602, 10.633], [8.022, 5.086, 9.536], [1.707, 6.136, 3.746], [5.801, 3.2, 3.451], [5.632, 3.228, 5.846], [0.898, 6.866, 8.36]], "Si": [[6.025, 3.376, 1.822], [9.102, 1.507, 9.762], [11.152, 10.497, 9.942], [2.983, 6.193, 4.819], [7.789, 6.228, 4.183], [7.985, 2.007, 1.283], [1.122, 7.109, 6.799], [10.753, 0.32, 6.127], [6.432, 10.705, 5.075], [4.362, 9.171, 1.168], [3.54, 0.394, 4.532], [1.364, 9.572, 5.157], [4.697, 5.888, 8.909], [8.582, 4.126, 8.424], [8.834, 8.524, 9.066], [8.651, 0.946, 4.021], [1.353, 8.822, 0.383], [6.802, 3.343, 4.745], [8.025, 11.124, 7.685], [1.667, 6.617, 9.745], [4.4, 0.658, 8.795], [1.78, 5.121, 2.458], [5.728, 3.279, 7.471], [5.257, 7.998, 3.998], [9.579, 6.466, 6.721], [1.567, 2.421, 10.878], [11.286, 4.786, 0.257], [1.37, 0.773, 8.24]], "Zr": [[3.636, 3.033, 3.837], [3.981, 1.037, 0.903], [4.0, 4.766, 0.169], [5.836, 8.868, 9.444]]}}, "run_times": ["melt and quench on the learned potential PET-MAD-S 1.6 (with VASP's single points, to correct its pressure), 6 runs (101 to 102 atoms): 4,883 to 7,198 s each on 4 vCPUs (AMD EPYC).", "r²SCAN+rVV10 relaxation in VASP, 6 runs (101 to 102 atoms): 297 to 845 s each on 16 vCPUs (AMD EPYC, Intel Xeon).", "r²SCAN response to a field in VASP, 4 runs (101 atoms): 1,701 to 4,045 s each on 16 vCPUs (AMD EPYC, Intel Xeon).", "r²SCAN+rVV10 force constants in VASP, 4 runs (101 atoms): 535 to 880 s each on 16 vCPUs (AMD EPYC, Intel Xeon).", "r²SCAN+rVV10 elastic constants in VASP, 6 runs (101 to 102 atoms): 636 to 2,030 s each on 16 vCPUs (AMD EPYC, Intel Xeon).", "HSE06 levels in VASP, 4 runs (101 atoms): 167 to 270 s each on 16 vCPUs (AMD EPYC, Intel Xeon).", "r²SCAN optical spectrum in VASP, 4 runs (101 atoms): 544 to 1,082 s each on 16 vCPUs (AMD EPYC, Intel Xeon).", "r²SCAN response to a field in VASP (again, by damped steps, as the Born charges had missed their sum rule) (101 atoms): 1,112 s on 16 vCPUs (Intel Xeon)."]}